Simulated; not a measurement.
{"fragment": "NH", "formula": "HN", "face": "Mo(111)", "about": "Part of a network of reactions for the thermal atomic layer deposition of Mo on itself. The slab was cut from the crystal at rev-vdW-DF2's lattice (a = 3.149 Å), and is 9.7 Å thick, with its lowest 50% of atoms held. In rev-vdW-DF2 its surface energy is 8% above that of the lowest face that was tried, (110). In rev-vdW-DF2's tests of this slab with Cl, CO and an adatom, a finer k-mesh than the energies' moved an energy of adsorption by up to 0.03 eV (1.5%), a wider cell (where the site was the same) by 0.010 eV (0.6%), and more held layers by 0.06 eV (3.7%), where the percentages are of those energies' mean size.", "method": "Plane-wave PAW DFT. rev-vdW-DF2 made the structures and vibrations, from starts that learned potentials proposed, and r²SCAN+rVV10, optB88-vdW and RPBE are single points on those structures. optB88-vdW is close kin to rev-vdW-DF2, so their agreement shows little, and RPBE has no dispersion, so it binds large fragments too weakly. A star marks what is adsorbed. Each fragment is alone in its cell on a clean face, where a film that grows is crowded and rough. Energies are electronic, with no zero-point energy unless they say so. The slab is Mo84, with its lowest 42 atoms held, in a cell of 1.20 nm² by 25 Å, with a dipole correction. Its k-mesh is 2×2 shifted for structures and 3×3 shifted for energies, which are extrapolated from a Gaussian smearing of 0.2 eV. Each energy had a search for lower electronic states. rev-vdW-DF2's also tested for a magnet, and the other methods have spin only where it found one. Free molecules and solids were relaxed in rev-vdW-DF2 too, in cells and meshes of their own, and each method has one cutoff for them and the slab. Atoms count as bonded within 1.22 times the sum of their covalent radii plus 0.1 Å, and hollows of different stacking aren't told apart. Wavenumbers are with the slab held still, so by the reduced mass the stretch of a bond to one of its atoms is too low, by up to about half where that atom is much the lighter.", "search": "The learned potential PET-MAD relaxed 32 starts, which were made by docking it at random sites. It then tried 16 changes to the lowest. Another learned potential relaxed 48 more starts. DFT relaxed 4 of the proposed structures.", "known_errors": ["Against 9 binding energies of H, O and small molecules on Ru, Rh and Ir, derived from measurements, the mean absolute error was 0.33 eV (29% of the mean size) in rev-vdW-DF2, 0.49 (43%) in r²SCAN+rVV10, 0.33 (29%) in optB88-vdW and 0.29 (25%) in RPBE. In rev-vdW-DF2, all of them were too strong. RPBE's error is mostly that of NH₃ and two alkanes, which it binds too weakly or not at all. In rev-vdW-DF2, 7 differences between them of over 0.2 eV (0.61 on average) were 25% off, and 100% had the right sign. So rev-vdW-DF2 missed our pass mark (0.2 eV and 25%, with differences under 50% off and 85% right in sign). Trends between faces are barely tested. No measured case had a halogen, a precursor or a large ligand, or was on Mo or a compound.", "A random 75 early fragments were searched again, about three times as hard and from another seed. In rev-vdW-DF2 that found a state over 0.1 eV lower (3% of a mean formation energy) in 6 of them, by at most 0.8 eV. The larger ones among them had had about 50 to 65 starts on PET-MAD, where later ones have 112."], "formation_energy_eV": {"reaction": "NH3(g) → NH* + H2(g)", "rev-vdW-DF2": -0.93, "r²SCAN+rVV10": -0.93, "optB88-vdW": -0.92, "RPBE": -0.33, "range": "0.60 eV, 77% of their mean size (0.01 eV without RPBE)", "signs": "agree"}, "in_rev-vdW-DF2": {"bonded": "N to 4 Mo", "bonds_to_the_slab_Å": {"N1–Mo(s)": [2.08, 2.16, 2.24, 2.25]}, "own_bonds_Å": {"N1–H2": 1.03}, "bader_charge_e": -0.98, "bader_charges_e": {"N1": -1.35, "H2": 0.36}, "work_function_eV": {"clean": 4.27, "with_it": 4.11}, "d_band_centre_of_the_bonded_atoms_when_clean_eV": -0.17, "largest_move_of_a_slab_atom_Å": 0.2, "wavenumbers_cm-1": "294 357 489 624 691 3335", "poses_and_their_eV_above_it_on_the_structures_mesh": [["N to 4 Mo", 0.0], ["N to 3 Mo", 0.27], ["N to 2 Mo", 0.39]], "structure_Å": "N1 0.00 0.00 0.53; H2 -0.21 -0.25 1.51; Mo(s) -0.73 -0.85 -1.32; Mo(s) 1.12 1.28 -0.67; Mo(s) 1.75 -1.30 -0.01; Mo(s) -1.53 1.54 -0.01"}, "run_times": ["a search for a fragment's poses with the learned potential PET-MAD (86 atoms): 74 s on 16 vCPUs (AMD EPYC).", "relaxations with a learned potential, and not DFT (86 atoms): 3 s on one shared H100.", "rev-vdW-DF2 relaxation of a slab, 5 runs (84 to 86 atoms): 71 to 299 s each on 16 vCPUs (AMD EPYC, Intel Xeon).", "rev-vdW-DF2 single point on a slab, with a search for lower electronic states, 3 runs (84 to 86 atoms): 55 to 988 s each on 16 vCPUs (AMD EPYC, Intel Xeon).", "r²SCAN+rVV10 single point on a slab, with a search for lower electronic states, 2 runs (84 to 86 atoms): 183 to 307 s each on 16 vCPUs (AMD EPYC, Intel Xeon).", "optB88-vdW single point on a slab, with a search for lower electronic states, 2 runs (84 to 86 atoms): 78 to 81 s each on 16 vCPUs (Intel Xeon).", "RPBE single point on a slab, with a search for lower electronic states, 2 runs (84 to 86 atoms): 83 to 168 s each on 16 vCPUs (Intel Xeon).", "rev-vdW-DF2 force constants of an adsorbate by finite differences in the DFT code (86 atoms): 410 s on 16 vCPUs (Intel Xeon)."]}